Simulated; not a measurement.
{"formula": "YSc6Te8", "space_group": "Fm-3m", "property": "plasma frequency and Fermi velocity", "method": {"name": "r²SCAN+rVV10", "program": "The DFT code and BoltzTraP2 26.3.1", "known_error": "In our tests on 28 metals, its plasma frequencies missed the measured ones by 13% in the median and were mostly too high, most of all in the magnets Fe and FeSn, at 1.7 and 2.6 times the measured."}, "notes": ["BoltzTraP2 interpolated the bands from 2456 irreducible k-points. The sums over the Fermi surface are at 300 K, without spin–orbit coupling. The plasma frequency is Drude's, unscreened. All electrons are taken to have one mean free path λ, which isn't calculated. Correlations that make electrons heavier are left out."], "caution": "The crystal's structure or ground state is in some doubt; see the notes after the results.", "values": {"plasma_frequency_eV": 3.66, "rms_fermi_velocity_1e5_m_per_s": 4.93, "resistivity_times_mean_free_path_1e-16_ohm_m2": 19.2}, "structure": {"cell": {"a": 11.717}, "sites": [["Y", "4a", 0, 0, 0], ["Sc", "24d", 0, 0.25, 0.25], ["Te", "8c", 0.25, 0.25, 0.25], ["Te", "24e", 0.2609, 0, 0]], "relaxed_in": "r²SCAN+rVV10", "starting_structure": "a calculated one from the Alexandria database"}, "ground_state": {"method": "r²SCAN+rVV10", "program": "dft", "energy_above_hull_meV_per_atom": 47, "magnetic_order": "none", "kind_of_order_is_decided_in_this_method": false}, "notes_on_the_results": {"notes": ["On their own k-mesh, these sums have 0.57 states per eV and atom at the Fermi level.", "The remaining notes are on the crystal's structure and ground state.", "The magnetic order is undecided, since the lowest states are too close to rank with confidence."]}, "run_times": {"this_property": ["r²SCAN+rVV10 single point with band energies, 14 runs (15 atoms, 5×5×5 k-mesh): from 6 s (bands at 16 k-points) to 1.8 min (bands at 1,228 k-points) on 16 vCPUs (AMD EPYC), summing to 8.2 min.", "BoltzTraP2, band interpolation and Boltzmann transport, 7 runs (15 atoms, 8 bands): from 5 s (16 irreducible k-points) to 1.8 min (2,456 irreducible k-points) on 4 vCPUs (AMD EPYC), summing to 2.6 min.", "Together these used 2.4 vCPU-hours."]}}